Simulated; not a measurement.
{"formula": "AmGe(PO4)2", "space_group": "C2/m", "property": "magnetic ground state among collinear orders", "method": {"name": "r²SCAN", "program": "dft", "known_error": "On compounds of Ce, Yb and the actinides in our tests, it told rightly whether a magnet has a net moment or is an antiferromagnet in 29 of 41, and gave moments to 30 of 43 that have no magnetic order."}, "notes": ["The moments are spins alone, and a site's is that within a sphere whose radius is about 0.4 of its atom's shortest bond.", "The values with spin–orbit coupling rest on a further run, with no atom moved and the spins started along c. All the others leave it out.", "Nearly all the compounds of Am from which the hull is built are copies of like elements' compounds, so a missing competing phase is likelier than usual.", "A partly filled 5f shell has several states in r²SCAN, and a calculation can end in one that is up to 0.1 eV per atom above the lowest, with another gap and another ranking of the magnetic orders. In our tests against measurement, r²SCAN bound trivalent americium too weakly, by about 0.8 eV for each Am atom, and tetravalent by 0.4. So it can make americium divalent where it really isn't.", "The moments on americium are the spins alone, without the orbital moment. In trivalent americium, the usual kind, the orbital moment cancels the spin, so americium may really have no moment.", "r²SCAN puts the filled 5f levels of americium too high and the empty ones too low, so the real gap may be much wider than r²SCAN's, as it was by 1.5 to 2 eV in our tests of three dioxides.", "With spin–orbit coupling a gap in r²SCAN is usually too narrow, so it needn't be nearer the real one than the gap without."], "caution": "Some of these results are doubtful; see the notes after them.", "values": {"magnetic_order": "ferromagnetic", "kind_of_order_is_decided_in_this_method": false, "net_moment_μB_per_formula_unit": 7.0, "magnetisation_T": 0.55, "site_moments_μB": {"Am": 6.45}, "with_spin_orbit": {"sizes_of_spin_moments_μB": {"Am": 6.27}, "net_spin_moment_μB_per_formula_unit": 6.85}, "without_it_on_the_same_k_points": {"sizes_of_spin_moments_μB": {"Am": 6.45}, "net_spin_moment_μB_per_formula_unit": 7.0}, "list_of_orders": [{"order": "spins opposed in none of the Am–Am pairs at 4.69 Å and all at 7.43 Å", "energy_meV_per_magnetic_atom": -0.1}, {"order": "parallel spins", "energy_meV_per_magnetic_atom": 0}, {"order": "spins opposed in half of the Am–Am pairs at 4.69 Å and all at 7.43 Å", "energy_meV_per_magnetic_atom": 0.3}, {"order": "spins opposed in half of the Am–Am pairs at 4.69 Å and none at 7.43 Å", "energy_meV_per_magnetic_atom": 0.4}, {"order": "spins opposed in all of the Am–Am pairs at 4.69 Å and all at 7.43 Å", "energy_meV_per_magnetic_atom": 0.4}]}, "structure": {"cell": {"a": 7.879, "b": 5.089, "c": 7.425, "beta": 94.48}, "sites": [["Am", "2a", 0, 0, 0], ["Ge", "2c", 0, 0, 0.5], ["P", "4i", 0.3684, 0, 0.7053], ["O", "4i", 0.2313, 0, 0.5488], ["O", "4i", 0.311, 0, 0.8947], ["O", "8j", 0.0183, 0.2522, 0.3149]], "relaxed_in": "r²SCAN", "starting_structure": "a guess, made by putting other elements into another crystal's structure, with its cell estimated from like compounds, by learned potentials and a fit to DFT's volumes"}, "ground_state": {"method": "r²SCAN", "program": "dft", "energy_above_hull_meV_per_atom": 89}, "notes_on_the_results": {"notes": ["By their coarse meshes of k-points, the list's energies can be several meV off.", "The lowest orders that were compared lie within 1 meV per magnetic atom of each other, so in this method the crystal would order only below about 10 K, if at all, unless other pairs of spins couple more strongly.", "The magnetic order is undecided, since the lowest states are too close to rank with confidence. One of them has opposed spins and no net moment, and the values are for another.", "No state is clearly lower than this one, of those found from six collinear starts. The list's distances and energies, per Am, are from rougher runs with fewer k-points, on the structure relaxed from parallel spins. With the full k-points, and relaxed only where that promised a gain, the best other state lies 0.1 meV per Am lower. That is so slight that parallel spins are shown by convention. The gap depends on the order: in r²SCAN and on the same k-points, another state, with opposed spins and no net moment, has a gap that is 0.10 eV wider. The list leaves out further states, from +0.5 up."]}}